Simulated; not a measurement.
{"formula": "Ga2S3", "space_group": "P6_1", "property": "large polarons", "method": {"name": "r²SCAN, by Fröhlich's model and Feynman's solution of it, from the band masses, the Born charges and the vibrations at Γ", "program": "dft", "known_error": "In our tests on six simple semiconductors and halides, the electrons' coupling lay within 20% of the value that follows from measurements in five (listed by Devreese, arXiv:cond-mat/0004497) and was half of it in CuCl (whose measured phonon we took from memory), and holes, edges of d or f bands and compounds of Pb, Bi or Po weren't tested."}, "notes": ["Masses are in electron masses, at the polar phonons' energy from each band edge, and α is the Fröhlich coupling. The model leaves out short-range forces, which can trap a carrier whatever its α.", "The remaining notes are on the crystal's structure and ground state.", "The gap in r²SCAN is typically 20 to 30% too narrow, by our tests."], "values": {"electron_frohlich_coupling": 0.835, "electron_polaron_binding_meV": 28, "electron_polaron_mass_m_e": 0.34, "hole_frohlich_coupling": 2.04, "hole_polaron_binding_meV": 72, "hole_polaron_mass_m_e": 2.7, "mean_longitudinal_polar_phonon_meV": 33}, "structure": {"cell": {"a": 6.476, "c": 18.141}, "sites": [["Ga", "6a", 0.0055, 0.3313, 0], ["Ga", "6a", 0.018, 0.3641, 0.6636], ["S", "6a", 0.0012, 0.3455, 0.8721], ["S", "6a", 0.0149, 0.3341, 0.5363], ["S", "6a", 0.0129, 0.6743, 0.7112]], "relaxed_in": "r²SCAN", "starting_structure": "a calculated one from the Materials Cloud three-dimensional crystals database, as copied in the data set Massive Atomic Diversity"}, "ground_state": {"method": "r²SCAN", "program": "dft", "energy_above_hull_meV_per_atom": 0, "magnetic_order": "none"}, "notes_on_the_results": {"notes": ["ε∞ is 5.47 and ε₀ is 9.29, and 1/ε∞ − 1/ε₀, as a mean over directions, is 0.0745. The longitudinal polar modes that screen most lie between 12 and 53 meV. One mean stands for them only roughly.", "Electrons, at Γ: the conductivity mass is 0.29, and α uses ⟨√m⟩² = 0.29. Summed over the polar modes, α is 0.83, and with a mean phonon of 33 meV the length √(ħ/2mω) is 19.9 Å. The polaron is bound by 28.2 meV, and its mass is 0.34.", "Holes, at Γ: the conductivity mass is 1.4, and α uses ⟨√m⟩² = 1.9. Summed over the polar modes, α is 2.04, and with a mean phonon of 34 meV the length √(ħ/2mω) is 7.6 Å. The polaron is bound by 72.2 meV, and its mass is 2.7. With the band's anisotropy, the coupling adds to the polaron's mass, to first order, as α = 3.39 would in a round band. By direction and band, the masses run from about 0.41 to 6.1 or more, so one mass stands for them only roughly. The band is no ellipsoid, and by a rough estimate its warping could change the polaron's mass by a tenth to a fifth.", "Each band within 0.12 eV of an edge is calculated out to 0.4 Å⁻¹ from it, and interpolated smoothly between the calculated directions. The conductivity mass is from the carriers' mean squared speed in those bands, by Boltzmann's weights. Their kT is set to two fifths of the phonons' energy, so that a parabolic band's current would be carried at that energy.", "For the coupling and the range of masses, a band is taken as a parabola in each direction, which understates α and the polaron's mass where it flattens further out. Where it doesn't reach the phonons' energy, the parabola is fitted where it comes nearest to that, and is rough. In the coupling, a split-off band counts by its Boltzmann factor at 300 K, or is left out if it's over 0.04 eV away and flat in some direction. A polaron's mass is the conductivity mass times the factor that Feynman's whole solution gives for the ellipsoid that best fits its band."]}, "run_times": {"this_property": ["r²SCAN DFPT Γ-point phonons, permittivity and Born charges with their ground state (30 atoms, 50 k-points, 400-point k-mesh for the field's response in a reduced basis): 67 min on 16 vCPUs (AMD EPYC).", "r²SCAN single point with band energies, 2 runs (30 atoms, 32 k-points): 32 s (bands at 49 k-points) and 3.7 min (bands at 169 k-points) on 16 vCPUs.", "Together these used 19 vCPU-hours."]}}